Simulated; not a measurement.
{"material": "amorphous SiO₂/largely crystalline HfO₂ with an oxide layer of 75% C and 25% Ag", "family": "dipole layers between amorphous silica and largely crystalline hafnia", "design": {"dopant": "C", "codopant": "Ag", "share": 25}, "added_cations_1e14_per_cm2": {"Ag": 1.81, "C": 5.44}, "method": "Learned potentials made this structure. NEP89 quenched the two films, and PET-MAD relaxed them, and then, with every mass set to 25 u, melted the middle of the stack at 5000 K, held it at 3200 K for 4.5 ps, cooled it to 1400 K in 9 ps and then to 100 K, and relaxed it. r²SCAN at 500 eV (PAW, Γ point, dipole correction) then relaxed it for up to 12 steps, towards 0.12 eV/Å. Atoms tagged 0 stayed where the potentials put them, and those tagged 2 moved as one body. The undoped stacks' and crystalline oxides' values were calculated beforehand in the DFT code, with the same PAW files. A threshold shift is the vacuum step of a blank, which is the same stack with a layer of HfO₂, less this stack's. In trials with C alone, no chain of bonds joined the silica to the hafnia in 12 of 16 cells. The shift of such a cell is that of two separate faces with the oxide between them, and not of a bonded gate stack. About half of the carbon was free CO₂.", "check_against_measurements": "This method missed its check: for six elements, differences between mean shifts were 0.32 V off, where 0.25 was allowed and predicting no change gives 0.44. That supports a large change's direction, and not its size. The other quantities are unchecked. No measured shift was compared for Ag. No measured shift was compared for C.", "limits": "There is no silicon channel, gate metal or fixed charge, and the layer was put at the interface by hand. The potentials have no explicit long-range electrostatics. PET-MAD's energies favour large dipoles more than r²SCAN's do, so it probably exaggerates differences between layers. The slab's free faces can set its gap. The melt's height is fixed by an assumed volume for each oxide, which the added thickness mostly repeats.", "note": "This is one small glass. Its step scatters from glass to glass by 0.6 to 1.2 V, depending on the layer, so only the mean of many is a prediction. A state's shares are as the DFT code divides it among the atoms, and another division would give other shares.", "zero_of_the_shifts": "The blank only adds HfO₂ to HfO₂, which should shift nothing, yet its vacuum step lies 0.26 ± 0.05 V from that of the stack with no layer, for an unknown cause. So the zero of these shifts is unsure by about that much, and those from the blank were mostly more negative than the measured ones.", "threshold_shift_of_all_cells_V": {"mean": -0.97, "standard_error": 0.121, "cells": 117, "mean_from_the_stack_with_no_layer": -0.696}, "r2SCAN": {"vacuum_step_hafnia_less_silica_eV": -1.121, "slab_gap_eV": 3.579, "highest_filled_state_shares": {"O": 0.44, "Si": 0.0, "Hf": 0.03, "Ag": 0.53, "C": 0.0}, "lowest_empty_state_shares": {"O": 0.49, "Si": 0.05, "Hf": 0.04, "Ag": 0.38, "C": 0.04}, "threshold_shift_V": -0.539, "largest_force_left_eV_per_angstrom": 0.484, "dopants": {"Ag": {"effective_coordination_number": 2.72, "oxygen_bond_angstrom": 2.265, "share_of_its_oxygens_on_Si": 0.33, "share_of_its_oxygens_on_Hf": 0.33}, "C": {"effective_coordination_number": 2.16, "oxygen_bond_angstrom": 1.182, "share_of_its_oxygens_on_Si": 0.0, "share_of_its_oxygens_on_Hf": 0.31}}, "Si_O_Si_bridges": 47, "oxygens_on_one_Si": 2, "O_O_bonds": 0}, "structure_from_the_learned_potentials": {"cell_angstrom": [10.5, 10.5, 30.0], "elements": "O O O O O O Si O O O O Si O Si O O O O O O Si Si O O O Si O O Si Si O O Si O O O Si Si O O O Si O Si O Si O O O O O Si Si Si O O Si Si O Si O Si O Si O O O Si O O O Si O Hf Hf O O Hf O Hf Hf O O Hf O O Hf O O O O O Hf Hf Hf O O O O O O Hf O Hf O O O Hf O Hf O Hf Hf Hf O O Hf O O O O O O Hf O O O O O O O O Hf O O O Hf Hf O O Hf Hf O O O O O O O O O Ag O C O C C O C O Ag C O C O", "tags": "011100101001001010101011100101000010110010110100011001110010010011011101122211221122222221111111222122221222111221111121211112221121122121222111111111111111111111111", "positions_angstrom": [[5.513, 0.102, 5.62], [9.511, 0.574, 9.78], [3.211, 5.631, 12.816], [6.564, 7.176, 10.292], [1.048, 9.253, 6.384], [4.401, 6.578, 8.508], [4.482, 3.265, 9.843], [0.268, 1.223, 5.579], [5.389, 0.959, 12.503], [9.171, 1.807, 7.565], [7.974, 6.078, 5.451], [3.968, 1.744, 12.368], [6.774, 4.021, 6.429], [9.333, 6.546, 8.193], [7.961, 0.991, 11.911], [2.059, 8.61, 8.697], [1.24, 8.07, 14.075], [5.366, 3.629, 8.511], [0.263, 2.818, 14.364], [2.837, 3.448, 9.071], [5.269, 7.627, 9.432], [8.251, 4.642, 6.23], [1.553, 4.214, 11.183], [8.003, 6.741, 12.415], [4.195, 4.688, 10.909], [6.03, 10.327, 8.634], [4.247, 4.987, 6.466], [6.351, 0.207, 10.141], [10.263, 1.562, 8.718], [2.556, 8.298, 10.207], [8.074, 7.434, 7.638], [4.642, 2.486, 6.212], [9.298, 1.867, 5.945], [9.106, 3.44, 5.508], [10.423, 0.1, 12.212], [2.879, 0.58, 6.119], [6.445, 1.35, 11.294], [2.602, 5.417, 11.314], [4.71, 0.629, 8.094], [7.489, 8.835, 5.524], [2.633, 0.909, 12.808], [4.408, 0.924, 6.504], [2.092, 6.77, 10.634], [1.484, 0.372, 11.748], [7.22, 0.104, 7.581], [4.538, 4.665, 12.648], [5.75, 8.758, 8.397], [9.016, 5.047, 7.619], [2.831, 7.26, 6.563], [1.375, 1.563, 10.674], [1.953, 9.438, 11.161], [1.318, 0.357, 6.5], [1.547, 7.996, 7.29], [1.583, 3.051, 10.013], [5.924, 5.282, 13.038], [9.156, 6.712, 9.837], [7.268, 7.373, 6.204], [4.265, 6.544, 6.886], [6.373, 7.465, 14.588], [5.257, 3.793, 6.898], [1.049, 0.831, 8.036], [8.079, 7.383, 10.906], [5.643, 7.14, 6.244], [7.098, 10.354, 5.969], [3.8, 2.061, 10.787], [4.162, 8.281, 10.428], [0.276, 7.023, 7.572], [9.107, 10.481, 11.217], [6.076, 2.816, 10.722], [0.182, 3.06, 9.202], [8.124, 0.929, 5.307], [7.078, 6.285, 13.722], [4.342, 9.647, 18.807], [0.492, 1.85, 24.262], [0.493, 7.105, 24.26], [5.745, 3.004, 24.684], [9.554, 6.961, 20.018], [9.038, 3.455, 19.291], [9.246, 8.255, 24.685], [9.243, 9.69, 23.157], [0.612, 0.402, 20.464], [9.187, 9.83, 21.03], [2.237, 8.253, 24.687], [7.492, 7.107, 24.266], [7.492, 0.601, 22.676], [3.992, 0.601, 22.674], [2.243, 4.439, 23.164], [5.743, 8.254, 24.693], [9.243, 5.813, 24.634], [7.068, 2.505, 19.711], [8.075, 10.494, 18.614], [2.02, 6.996, 20.31], [5.68, 3.92, 19.002], [3.715, 6.058, 20.509], [7.621, 0.709, 20.482], [5.856, 4.914, 17.295], [7.496, 3.327, 22.869], [3.992, 5.852, 22.679], [0.496, 5.844, 22.681], [0.048, 9.702, 18.854], [0.494, 3.318, 22.872], [3.992, 7.103, 24.265], [5.74, 0.563, 24.631], [2.241, 9.688, 23.155], [2.269, 4.515, 21.082], [0.492, 8.568, 22.862], [2.245, 5.811, 24.635], [5.744, 4.444, 23.16], [2.749, 0.229, 16.217], [3.931, 0.456, 20.47], [8.175, 7.478, 17.384], [5.742, 9.692, 23.161], [9.246, 4.442, 23.163], [7.646, 6.115, 20.61], [5.729, 5.027, 20.818], [9.198, 4.671, 21.114], [9.874, 0.81, 17.652], [5.79, 10.38, 21.008], [2.24, 3.0, 24.692], [9.491, 1.783, 20.36], [3.993, 3.326, 22.874], [7.193, 7.919, 20.06], [0.501, 4.266, 19.186], [2.307, 3.108, 19.432], [2.196, 1.791, 20.868], [9.241, 0.56, 24.629], [3.993, 8.575, 22.876], [0.492, 0.594, 22.677], [7.643, 4.928, 19.024], [9.136, 2.621, 17.542], [7.491, 5.853, 22.681], [1.106, 1.554, 18.6], [6.643, 6.535, 16.464], [9.243, 3.002, 24.689], [5.741, 5.812, 24.633], [3.719, 4.693, 19.03], [7.493, 1.857, 24.258], [0.546, 5.763, 20.57], [7.492, 8.575, 22.874], [2.241, 0.558, 24.628], [3.992, 1.853, 24.26], [8.775, 8.57, 19.051], [2.291, 9.811, 21.01], [1.297, 4.168, 15.939], [7.738, 5.528, 14.992], [0.396, 5.978, 13.533], [4.284, 2.203, 19.422], [4.291, 9.257, 14.293], [4.062, 6.212, 15.599], [5.32, 8.105, 17.493], [6.2, 10.3, 15.101], [9.108, 8.81, 16.007], [9.94, 0.231, 15.813], [0.766, 3.505, 15.151], [2.265, 7.009, 16.824], [3.164, 6.614, 16.219], [0.82, 7.022, 13.805], [4.601, 7.553, 19.517], [3.098, 1.286, 16.514], [8.547, 8.957, 11.103], [8.664, 0.776, 14.187], [4.767, 8.45, 18.588], [3.434, 2.364, 16.8], [5.26, 9.743, 14.692], [4.164, 3.173, 13.159]]}, "structure_after_r2SCAN": {"cell_angstrom": [10.5, 10.5, 30.0], "elements": "O O O O O O Si O O O O Si O Si O O O O O O Si Si O O O Si O O Si Si O O Si O O O Si Si O O O Si O Si O Si O O O O O Si Si Si O O Si Si O Si O Si O Si O O O Si O O O Si O Hf Hf O O Hf O Hf Hf O O Hf O O Hf O O O O O Hf Hf Hf O O O O O O Hf O Hf O O O Hf O Hf O Hf Hf Hf O O Hf O O O O O O Hf O O O O O O O O Hf O O O Hf Hf O O Hf Hf O O O O O O O O O Ag O C O C C O C O Ag C O C O", "tags": "011100101001001010101011100101000010110010110100011001110010010011011101122211221122222221111111222122221222111221111121211112221121122121222111111111111111111111111", "positions_angstrom": [[5.513, 0.102, 5.62], [9.509, 0.555, 9.755], [3.258, 5.635, 12.791], [6.578, 7.17, 10.257], [1.048, 9.253, 6.384], [4.401, 6.578, 8.508], [4.482, 3.259, 9.837], [0.268, 1.223, 5.579], [5.4, 0.955, 12.498], [9.171, 1.807, 7.565], [7.974, 6.078, 5.451], [3.968, 1.715, 12.346], [6.774, 4.021, 6.429], [9.333, 6.546, 8.193], [7.971, 1.027, 11.854], [2.059, 8.61, 8.697], [1.816, 8.62, 14.098], [5.366, 3.629, 8.511], [-0.294, 3.443, 13.818], [2.837, 3.448, 9.071], [5.271, 7.628, 9.426], [8.251, 4.642, 6.23], [1.579, 4.2, 11.195], [8.088, 6.626, 12.267], [4.21, 4.666, 10.895], [6.03, 10.327, 8.634], [4.247, 4.987, 6.466], [6.335, 0.187, 10.144], [10.263, 1.562, 8.718], [2.567, 8.282, 10.195], [8.074, 7.434, 7.638], [4.642, 2.486, 6.212], [9.298, 1.867, 5.945], [9.106, 3.44, 5.508], [10.42, 0.08, 12.181], [2.879, 0.58, 6.119], [6.445, 1.343, 11.281], [2.629, 5.404, 11.301], [4.71, 0.629, 8.094], [7.489, 8.835, 5.524], [2.636, 0.877, 12.768], [4.408, 0.924, 6.504], [2.136, 6.74, 10.584], [1.48, 0.347, 11.726], [7.22, 0.104, 7.581], [4.556, 4.633, 12.631], [5.75, 8.758, 8.397], [9.016, 5.047, 7.619], [2.831, 7.26, 6.563], [1.379, 1.541, 10.651], [1.932, 9.397, 11.158], [1.318, 0.357, 6.5], [1.547, 7.996, 7.29], [1.587, 3.042, 10.017], [6.002, 5.144, 12.967], [9.195, 6.732, 9.81], [7.268, 7.373, 6.204], [4.265, 6.544, 6.886], [6.628, 7.217, 14.533], [5.257, 3.793, 6.898], [1.049, 0.831, 8.036], [8.098, 7.388, 10.844], [5.643, 7.14, 6.244], [7.098, 10.354, 5.969], [3.807, 2.036, 10.763], [4.172, 8.29, 10.425], [0.276, 7.023, 7.572], [9.099, 10.486, 11.201], [6.067, 2.803, 10.707], [0.179, 3.055, 9.215], [8.124, 0.929, 5.307], [7.247, 6.087, 13.561], [4.843, 9.564, 18.207], [0.96, 1.834, 23.653], [0.961, 7.089, 23.651], [6.213, 2.987, 24.074], [10.014, 6.984, 19.518], [9.464, 3.485, 18.637], [9.714, 8.238, 24.076], [9.711, 9.674, 22.547], [1.085, 0.406, 19.853], [9.666, 9.852, 20.428], [2.705, 8.236, 24.077], [7.96, 7.09, 23.656], [7.96, 0.584, 22.066], [4.46, 0.584, 22.064], [2.71, 4.423, 22.554], [6.211, 8.238, 24.084], [9.711, 5.796, 24.024], [7.556, 2.535, 19.134], [8.532, 10.481, 18.027], [2.479, 6.976, 19.742], [6.051, 3.806, 18.458], [4.157, 6.034, 19.966], [8.102, 0.716, 19.882], [6.176, 4.63, 16.71], [7.964, 3.311, 22.26], [4.46, 5.836, 22.069], [0.964, 5.827, 22.072], [0.53, 9.703, 18.25], [0.962, 3.301, 22.262], [4.46, 7.087, 23.656], [6.208, 0.546, 24.021], [2.709, 9.672, 22.546], [2.693, 4.488, 20.488], [0.96, 8.551, 22.253], [2.713, 5.794, 24.026], [6.212, 4.427, 22.55], [3.251, 0.965, 15.51], [4.39, 0.419, 19.835], [8.8, 7.453, 16.859], [6.21, 9.675, 22.552], [9.714, 4.425, 22.553], [8.085, 6.118, 20.003], [6.208, 4.974, 20.237], [9.623, 4.646, 20.474], [10.311, 0.808, 17.07], [6.254, 10.411, 20.383], [2.708, 2.983, 24.082], [9.966, 1.796, 19.682], [4.461, 3.31, 22.265], [7.671, 7.922, 19.468], [0.939, 4.271, 18.559], [2.719, 3.12, 18.81], [2.684, 1.779, 20.234], [9.709, 0.544, 24.02], [4.461, 8.558, 22.267], [0.96, 0.577, 22.068], [8.091, 5.055, 18.283], [9.557, 2.63, 16.896], [7.959, 5.837, 22.072], [1.554, 1.553, 17.988], [7.224, 6.277, 16.276], [9.711, 2.986, 24.079], [6.209, 5.796, 24.024], [4.151, 4.685, 18.49], [7.961, 1.84, 23.649], [0.998, 5.752, 19.97], [7.96, 8.558, 22.265], [2.709, 0.542, 24.018], [4.459, 1.836, 23.65], [9.293, 8.562, 18.486], [2.762, 9.801, 20.388], [0.486, 4.961, 15.394], [8.116, 5.296, 14.673], [0.559, 6.915, 13.141], [4.714, 2.141, 18.694], [4.65, 9.216, 14.527], [3.878, 5.996, 15.47], [5.895, 7.921, 17.084], [6.698, 10.176, 15.037], [9.326, 8.881, 15.357], [10.319, 0.251, 15.236], [0.057, 4.21, 14.623], [2.324, 7.119, 16.776], [3.102, 6.556, 16.122], [1.19, 7.766, 13.626], [5.097, 7.552, 19.106], [3.21, 2.029, 15.94], [8.523, 8.964, 11.09], [8.764, 1.35, 14.132], [5.29, 8.364, 18.111], [3.176, 3.124, 16.368], [5.68, 9.662, 14.788], [4.134, 3.151, 13.139]]}, "run_times": ["melt and quench of 2 cells with the learned potential PET-MAD, 64 runs (165 atoms): 2,186 to 5,695 s each on 4 vCPUs (AMD EPYC, Intel Xeon).", "r²SCAN relaxation, 126 runs (165 atoms): 220 to 1,682 s each on 16 vCPUs (AMD EPYC, Intel Xeon).", "HSE06 single point, 4 runs (165 atoms): 579 to 944 s each on 16 vCPUs (AMD EPYC, Intel Xeon)."]}